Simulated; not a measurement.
{"formula": "CaGaAlSe4", "space_group": "P4/nbm", "property": "refractive index and optical absorption", "method": {"name": "r²SCAN+rVV10 by independent particles, moved to HSE06's gap, without excitons, local fields, phonons or spin–orbit coupling", "program": "dft", "known_error": "In our tests on 54 crystals with direct gaps over 1.2 eV, it missed the refractive index measured below the gap by 3% on average, while Abbe numbers were about a quarter too high, and absorption near the edge was often only half the measured."}, "notes": ["The onsets share the error of HSE06's gap. In our tests on 150 semiconductors to which it gave 1 to 4 eV, HSE06 missed the measured gap by 0.3 eV on average, and was up to about 1 eV too narrow in ionic ones.", "The remaining notes are on the crystal's structure and ground state.", "The gap in r²SCAN+rVV10 is typically 20 to 30% too narrow, by our tests."], "values": {"refractive_index_at_long_wavelengths": 2.43, "electronic_permittivity": 5.89, "refractive_index_at_589_nm": 2.55, "refractive_index_at_589_nm_by_polarisation": {"across c": 2.49, "along c": 2.67}, "birefringence_at_long_wavelengths": 0.149, "birefringence_at_589_nm": 0.173, "abbe_number": 16, "onset_of_direct_absorption_at_1_per_μm_eV": 3.53, "onset_above_band_gap_eV": 0.24, "onset_of_direct_absorption_at_10_per_μm_eV": 4.22, "direct_absorption_at_589_nm_per_μm": 0, "efficiency_of_an_ideal_solar_cell_0.5_μm_thick_by_direct_absorption_percent": 1.0}, "structure": {"origin_choice": 2, "cell": {"a": 7.474, "c": 6.202}, "sites": [["Ca", "2a", 0.25, 0.25, 0], ["Ga", "2c", 0.75, 0.25, 0], ["Al", "2d", 0.75, 0.25, 0.5], ["Se", "8m", 0.0757, 0.9243, 0.249]], "relaxed_in": "r²SCAN+rVV10", "starting_structure": "a calculated one, made by putting other elements into a structure from the Materials Project or the Crystallography Open Database and relaxing it with the learned potential PET-OMat"}, "ground_state": {"method": "r²SCAN+rVV10", "program": "dft", "energy_above_hull_meV_per_atom": 13, "magnetic_order": "none"}, "notes_on_the_results": {"notes": ["Every transition is moved up by 0.54 eV, which makes the least direct gap 3.44 eV, as in HSE06. The band gap in HSE06 is 3.29 eV, and without phonons nothing is absorbed between the two.", "The transition across r²SCAN+rVV10's least direct gap, at Γ, is allowed: its Kane energy 2|p|²/m is 2.12 eV, as a mean over polarisations (2.2 across c and 2.0 along c). That is summed over the 4 transitions within about 0.03 eV of the lowest.", "Some polarisation reaches 1 per μm at 3.50 eV, and at 3.80 eV all of them do, a spread of 0.30 eV. By axis, it is first reached at 3.50 eV across c and 3.80 eV along c.", "Up to 10 eV, the mean ε₂, smoothed, has a peak of 14 at 6.0 eV."]}, "run_times": {"this_property": ["HSE06 single point with band energies (14 atoms, 36 k-points, bands at 4 k-points): 38 s on 16 vCPUs (AMD EPYC).", "r²SCAN+rVV10 single point with independent-particle optics, 2 runs (14 atoms, 48 k-points): 32 s (1 k-point for the optics, 39 empty bands) and 5.9 min (74 empty bands) on 4 vCPUs (AMD EPYC).", "Together these used 36 vCPU-minutes."]}}